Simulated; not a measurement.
{"formula": "Mg2PdAgAu4", "space_group": "P4/mmm", "property": "relaxed structure and formation energy", "method": {"name": "r²SCAN", "program": "dft", "known_error": "On alloys and other crystals with few anions or none in our tests, it missed measured formation enthalpies by 0.05 eV per atom and volumes by 1.5% on average. Its competing phases and elements may have used any of our builds. Put on one zero, their energies agreed within 0.13 meV per atom in nine of ten, but about one magnetic run in fifty ended in another state."}, "notes": ["The values with spin–orbit coupling rest on a further run, with no atom moved. All the others leave it out.", "The hull is built from a list of measured and predicted phases of these elements, in the same method. Most of those were relaxed by a learned potential and then loosely by DFT, which in a few left the potential's cell as it was.", "In our tests the cohesive energies of 22 transition metals missed by 0.4 eV per atom on average, and a compound carries its elements' errors in proportion.", "The states at the Fermi level are averaged over about 0.1 eV.", "A label such as Mg1 counts that element's sites, in the structure's order.", "The formation energy is relative to hcp Mg, fcc Pd (ferromagnetic in r²SCAN, unlike the real metal; the moments lower that metal by about 10 meV per Pd atom), fcc Ag and fcc Au.", "Our list of phases has no other structure of this formula, so none was compared."], "caution": "Some of these results are doubtful; see the notes after them.", "structure": {"cell": {"a": 4.077, "c": 8.127}, "sites": [["Mg", "1a", 0, 0, 0], ["Mg", "1d", 0.5, 0.5, 0.5], ["Pd", "1b", 0, 0, 0.5], ["Ag", "1c", 0.5, 0.5, 0], ["Au", "4i", 0, 0.5, 0.2525]], "relaxed_in": "r²SCAN", "before_relaxation": {"source": "a calculated one from the Open Quantum Materials Database", "space_group": "P4/mmm", "cell": {"a": 4.628, "c": 6.561}, "sites": [["Mg", "1a", 0, 0, 0], ["Mg", "1d", 0.5, 0.5, 0.5], ["Pd", "1b", 0, 0, 0.5], ["Ag", "1c", 0.5, 0.5, 0], ["Au", "4i", 0, 0.5, 0.2543]]}}, "values": {"formation_energy_eV_per_atom": -0.422, "energy_above_hull_meV_per_atom": 26, "cohesive_energy_eV_per_atom": 3.43, "band_gap_eV": 0.0, "states_at_fermi_level_per_eV_per_atom": 0.3, "unenhanced_sommerfeld_coefficient_mJ_per_K2_per_mol_of_atoms": 0.71, "density_g_per_cm3": 12.92, "volume_Å3_per_atom": 16.88, "magnetic_order": "none", "formation_energy_with_spin_orbit_eV_per_atom": -0.43, "band_gap_with_spin_orbit_eV": 0.0, "states_at_fermi_level_with_spin_orbit_per_eV_per_atom": 0.3, "dimensions_of_bonding": 3, "is_polar": false, "nearest_neighbours_Å": {"Mg–Au": 2.86, "Pd–Au": 2.86, "Mg–Ag": 2.88}, "neighbours": {"Mg1": "4 Ag at 2.88 Å and 8 Au at 2.89 Å [cuboctahedron]", "Mg2": "8 Au at 2.86 Å and 4 Pd at 2.88 Å [cuboctahedron]", "Pd": "8 Au at 2.86 Å and 4 Mg at 2.88 Å [cuboctahedron]", "Ag": "4 Mg at 2.88 Å and 8 Au at 2.89 Å [cuboctahedron]", "Au": "4 Mg (2 at 2.86 and 2 at 2.89 Å), 2 Pd at 2.86 Å, 4 Au at 2.88 Å and 2 Ag at 2.89 Å [cuboctahedron]"}, "lowest_mixture_of_other_formulas": [{"formula": "MgPdAu2", "space_group": "P4/mmm", "share_of_atoms": 0.5, "formation_energy_eV_per_atom": -0.536, "structure_is_from": "Alexandria"}, {"formula": "Mg2Au3", "space_group": "I4/mmm", "share_of_atoms": 0.278, "formation_energy_eV_per_atom": -0.533, "structure_is_from": "Alexandria"}, {"formula": "Ag3Au", "space_group": "Pm-3m", "share_of_atoms": 0.167, "formation_energy_eV_per_atom": -0.059, "structure_is_from": "the Materials Project"}, {"formula": "MgAu3", "space_group": "Cmcm", "share_of_atoms": 0.056, "formation_energy_eV_per_atom": -0.408, "structure_is_from": "the Materials Project"}], "energy_above_that_mixture_meV_per_atom": 26}, "notes_on_the_results": {"notes": ["DFT reaches this structure both by itself and after a learned potential has taken the relaxation's first steps. No distortion of lower symmetry was looked for, except any that an order of spins or orbitals brings, so the crystal may be unstable against one.", "The crystal's relaxation moved far from the starting structure.", "No lower state came from starting with parallel or opposed spins."]}, "run_times": {"relaxation_and_ground_state": ["The learned potential PET-MAD, first guess at the structure, which DFT may not use (8 atoms): 14 s on 4 vCPUs (AMD EPYC).", "r²SCAN single point, 12 runs: from 9 s (8 atoms, 216 k-points, light settings) to 40 s (16 atoms, 144 k-points, spin-polarised, light settings) on 4 vCPUs (AMD EPYC), summing to 3.5 min.", "r²SCAN single point (16 atoms, 144 k-points, spin-polarised, light settings): 16 s on 16 vCPUs (AMD EPYC).", "r²SCAN relaxation, 3 runs (8 atoms): from 12 s (100 k-points, 5 steps) to 21 s (96 k-points, 10 steps) on 4 vCPUs (AMD EPYC), summing to 52 s.", "r²SCAN relaxation (8 atoms, 648 k-points, 6 steps): 18 s on 16 vCPUs (AMD EPYC).", "r²SCAN single point with band energies (8 atoms, 384 k-points, bands at 160 k-points): 17 s on 4 vCPUs (AMD EPYC).", "r²SCAN single point with density of states (8 atoms, 128 k-points, 1,024-point k-mesh for the density of states): 19 s on 4 vCPUs (AMD EPYC).", "r²SCAN+SOC single point with density of states (8 atoms, 128 k-points, 1,024-point k-mesh for the density of states): 19 s on 16 vCPUs (AMD EPYC).", "Together these used 35 vCPU-minutes."]}}